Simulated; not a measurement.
{"formula": "Sc5HfZn6", "space_group": "Cmmm", "property": "magnetic ground state among collinear orders", "method": {"name": "r²SCAN", "program": "dft", "known_error": "On metals with no moment on V to Ni or in an f shell in our tests, it told rightly whether a magnet has a net moment or is an antiferromagnet in 4 of 7, gave moments to 7 of 18 that have no magnetic order, and made weak magnets' moments several times too large. Its competing phases and elements may have used any of our builds. Put on one zero, their energies agreed within 0.13 meV per atom in nine of ten, but about one magnetic run in fifty ended in another state."}, "notes": ["The moments are spins alone, and a site's is that within a sphere whose radius is about 0.4 of its atom's shortest bond.", "A label such as Sc1 counts that element's sites, in the structure's order.", "The values with spin–orbit coupling rest on a further run, with no atom moved and the spins started along c. All the others leave it out.", "The polarisation is averaged over about 0.1 eV."], "caution": "Some of these results are doubtful; see the notes after them.", "values": {"magnetic_order": "ferromagnetic", "kind_of_order_is_decided_in_this_method": false, "net_moment_μB_per_formula_unit": 1.19, "magnetisation_T": 0.063, "site_moments_μB": {"Sc1": 0.14, "Sc3": 0.14, "Hf": 0.26}, "spin_polarisation_at_fermi_level_percent": 1, "with_spin_orbit": {"sizes_of_spin_moments_μB": {"Hf": 0.27}, "net_spin_moment_μB_per_formula_unit": 1.17}, "without_it_on_the_same_k_points": {"sizes_of_spin_moments_μB": {"Hf": 0.27}, "net_spin_moment_μB_per_formula_unit": 1.19}, "list_of_orders": [{"order": "parallel spins", "energy_meV_per_magnetic_atom": 0}, {"order": "spins opposed in all of the Hf–Hf pairs at 4.69 Å", "energy_meV_per_magnetic_atom": 0.8}, {"order": "no moments", "energy_meV_per_magnetic_atom": 2.4}]}, "structure": {"cell": {"a": 4.692, "b": 14.099, "c": 6.644}, "sites": [["Sc", "2a", 0, 0, 0], ["Sc", "4i", 0, 0.332, 0], ["Sc", "4j", 0, 0.3337, 0.5], ["Hf", "2d", 0, 0, 0.5], ["Zn", "4l", 0, 0.5, 0.2502], ["Zn", "8n", 0, 0.1659, 0.2515]], "relaxed_in": "r²SCAN", "starting_structure": "a calculated one from the Alexandria database"}, "ground_state": {"method": "r²SCAN", "program": "dft", "energy_above_hull_meV_per_atom": 14}, "notes_on_the_results": {"notes": ["By their coarse meshes of k-points, the list's energies can be several meV off.", "The magnetic order is undecided, since the lowest states are too close to rank with confidence. One of them has a net moment of 0.5 μB per formula unit, and the values are for another. DFT often gives a metal weak moments that the real one lacks, so this one's may not be real.", "No state is clearly lower than this one, of those found from eight collinear starts. The list's distances and energies, per magnetic atom, are from rougher runs with fewer k-points, on the structure relaxed from parallel spins. One rougher run, whose opposed spins are slight within the atomic spheres, ended 2.7 meV per magnetic atom above parallel spins, and isn't counted among the other states. The atoms that count as magnetic here are 3/5 of the Sc and all of the Hf."]}}